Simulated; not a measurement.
{"formula": "C15H19NO2S", "space_group": "P-1", "property": "Bader charges", "method": {"name": "r²SCAN+rVV10, with Bader's analysis of the density", "program": "our DFT code", "known_error": "In our tests on over 100 crystals, our DFT code's and VASP's mean charges of an element differed by 0.01 e in the median, and by about 0.3 e at most, in perchlorates, where our DFT code's match a calculation with all the electrons."}, "notes": ["Sites are numbered by element in the order of the structure's list, and are given only where an element's atoms differ by 0.05 e or more.", "A Bader charge is not an oxidation state: in a salt it's usually smaller, and in an alloy it also counts how the atoms share the space.", "Our own script averages the atoms' charges, and gives any maximum of the density on a bond between two like atoms of a non-metal or metalloid to those atoms.", "The remaining notes are on the crystal's structure and ground state.", "In a crystal of molecules, the gap in r²SCAN+rVV10 was typically 35 to 45% narrower than by G₀W₀ in our tests."], "structure": {"cell": {"a": 6.086, "b": 8.258, "c": 13.256, "alpha": 87.02, "beta": 77.76, "gamma": 76.98}, "sites": [["C", "2i", 0.0242, 0.236, 0.3513], ["C", "2i", 0.0416, 0.2752, 0.5264], ["C", "2i", 0.0578, 0.2946, 0.7118], ["C", "2i", 0.1483, 0.343, 0.7903], ["C", "2i", 0.1644, 0.3074, 0.6081], ["C", "2i", 0.1869, 0.1591, 0.255], ["C", "2i", 0.2988, 0.9365, 0.8753], ["C", "2i", 0.3356, 0.2733, 0.191], ["C", "2i", 0.3499, 0.4025, 0.7663], ["C", "2i", 0.3525, 0.0954, 0.4079], ["C", "2i", 0.3693, 0.3631, 0.585], ["C", "2i", 0.3515, 0.28, 0.0744], ["C", "2i", 0.4023, 0.0565, 0.2935], ["C", "2i", 0.4609, 0.411, 0.6637], ["C", "2i", 0.4432, 0.8425, 0.7793], ["H", "2i", 0.0404, 0.8311, 0.4485], ["H", "2i", 0.0829, 0.6428, 0.6614], ["H", "2i", 0.1003, 0.7511, 0.2686], ["H", "2i", 0.0598, 0.3358, 0.87], ["H", "2i", 0.091, 0.8486, 0.6156], ["H", "2i", 0.1005, 0.617, 0.476], ["H", "2i", 0.1082, 0.0921, 0.2091], ["H", "2i", 0.1139, 0.9748, 0.8783], ["H", "2i", 0.2859, -0.0066, 0.4523], ["H", "2i", 0.2636, 0.1934, 0.0485], ["H", "2i", 0.2955, 0.3976, 0.2235], ["H", "2i", 0.2968, 0.4036, 0.0426], ["H", "2i", 0.3658, 0.0432, 0.89], ["H", "2i", 0.342, 0.7786, 0.7429], ["H", "2i", 0.4183, 0.4426, 0.8275], ["H", "2i", 0.3839, 0.5403, 0.3553], ["H", "2i", 0.4539, 0.3722, 0.5049], ["H", "2i", 0.4496, 0.9231, 0.2793], ["H", "2i", 0.5046, 0.1084, 0.4352], ["O", "2i", 0.2288, 0.6599, 0.9712], ["O", "2i", 0.3024, 0.8742, 0.0765], ["N", "2i", 0.1753, 0.2503, 0.4218], ["S", "2i", 0.347, 0.7924, 0.9775]], "relaxed_in": "r²SCAN+rVV10", "starting_structure": "a measured one from the Crystallography Open Database"}, "values": {"mean_charges_e": {"C": 0.03, "H": 0.05, "O": -1.38, "N": -1.07, "S": 2.55}, "charges_of_unlike_sites_e": {"C1": 0.32, "C2": 0.37, "C3": -0.06, "C4": -0.05, "C5": -0.04, "C6": 0.02, "C7": -0.18, "C8": 0.01, "C9": -0.05, "C10": 0.33, "C11": -0.06, "C12": -0.18, "C13": 0.01, "C14": -0.06, "C15": 0.02, "H1": -0.01, "H2": 0.05, "H3": 0.06, "H4": 0.08, "H5": -0.02, "H6": 0.04, "H7": 0.03, "H8": 0.09, "H9": -0.02, "H10": 0.08, "H11": 0.04, "H12": 0.13, "H13": 0.09, "H14": 0.03, "H15": 0.06, "H16": 0.05, "H17": 0.05, "H18": 0.04, "H19": 0.02}, "mean_basin_volumes_Å3": {"C": 9.3, "H": 6.3, "O": 18.9, "N": 11.2, "S": 7.1}}, "ground_state": {"method": "r²SCAN+rVV10", "program": "our DFT code", "energy_above_hull_meV_per_atom": 183, "magnetic_order": "none"}, "notes_on_the_results": {"notes": ["The remaining notes are on the crystal's structure and ground state.", "Its volume ends 7% smaller than in the measured structure from which it began. The calculation leaves out thermal and zero-point expansion."]}, "run_times": {"this_property": ["Our DFT code, r²SCAN+rVV10 single point with Bader charges (76 atoms, 72 k-points): 27 s on 16 vCPUs (AMD EPYC)."]}}